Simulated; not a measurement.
{"formula": "Sr2ZrTiO6", "space_group": "P4mm", "property": "orbital make-up of the electronic states", "method": {"name": "r²SCAN, with Löwdin's projections of the states", "program": "our DFT code", "known_error": "In our tests on 61 crystals, our DFT code and VASP agreed within 0.05 eV on a centre and 1 point on a share nine times in ten, but another choice of orbitals often changes a share by 10 to 60% of itself, and typically moves a centre by 0.1 eV, or by 0.3 for an early metal's d and 0.7 for a metal's p."}, "notes": ["Our DFT code projects the states on free atoms' orbitals, made orthogonal by Löwdin's method, and our own script averages over energy, so counts and shares are approximate.", "A shell's centre is the mean energy of the middle 80% of its filled states, over all its element's atoms, and its marks are the means around their 10% and 90% points. Its count includes its share of the bonds, so a formally empty shell has one too.", "What a shell has below the lowest energy that is counted, as in the 2s bands of N, O and F, is left out, so its count can be short.", "Energies are from the valence-band top, and states are counted down to −12 eV. A shell may have gaps between its marks, so its centre is a mean and needn't be a level. Weight in a distant band can pull a mark far out, and the centre too.", "The shares of the highest filled and the lowest empty state are means over any states that are degenerate with them. Those within 0.3 eV can differ, since a flatter band nearby can outweigh that state.", "The rest of the states lies in shells that aren't named, such as most elements' outer s, or in no orbital, as between the atoms. Most metals' empty p shells aren't projected on, so their neighbours' counts and shares take in part of that weight.", "The empty d shell of Sr is projected on for the shares, and not for the counts.", "The d shell of Sr is wide enough to take in part of the neighbours' states, so its weight in the filled states can be too high.", "The remaining notes are on the crystal's structure and ground state.", "The gap in r²SCAN is typically 20 to 30% too narrow, by our tests."], "values": {"filled_shells": {"Zr 4d": {"electrons_per_atom": 1.8, "centre_eV": -3.13, "lower_mark_eV": -4.0, "upper_mark_eV": -1.7}, "Ti 3d": {"electrons_per_atom": 2.0, "centre_eV": -3.11, "lower_mark_eV": -4.0, "upper_mark_eV": -1.7}, "O 2p": {"electrons_per_atom": 5.1, "centre_eV": -2.05, "lower_mark_eV": -3.7, "upper_mark_eV": -0.6}}, "shares_within_0.3_eV_of_the_valence_band_top_percent": {"O 2p": 97, "Sr 4d": 2, "the rest": 1}, "shares_within_0.3_eV_of_the_conduction_band_bottom_percent": {"Ti 3d": 93, "O 2p": 3, "Sr 4d": 3}, "shares_of_the_highest_filled_state_percent": {"O 2p": 99, "Sr 4d": 1, "the rest": 1}, "shares_of_the_lowest_empty_state_percent": {"Ti 3d": 97, "Sr 4d": 3}}, "structure": {"cell": {"a": 4.024, "c": 8.149}, "sites": [["Sr", "1a", 0, 0, 0], ["Sr", "1a", 0, 0, 0.467], ["Zr", "1b", 0.5, 0.5, 0.7224], ["Ti", "1b", 0.5, 0.5, 0.2239], ["O", "1b", 0.5, 0.5, 0.4469], ["O", "1b", 0.5, 0.5, 0.9712], ["O", "2c", 0.5, 0, 0.2099], ["O", "2c", 0.5, 0, 0.6912]], "relaxed_in": "r²SCAN", "starting_structure": "a calculated one from the Materials Project"}, "ground_state": {"method": "r²SCAN", "program": "our DFT code", "energy_above_hull_meV_per_atom": 47, "magnetic_order": "none"}, "notes_on_the_results": {"notes": ["The remaining notes are on the crystal's structure and ground state.", "Another structure of this formula, one from the Materials Project in space group I4/m, lies 33 meV per atom below the crystal."]}, "run_times": {"this_property": ["Our DFT code, r²SCAN single point with density of states, 2 runs (10 atoms, 108 k-points, 1,372-point k-mesh for the density of states): 13 to 14 s each on 16 vCPUs (AMD EPYC).", "Of these, the runs added for the analysis of the shells (methods run: r²SCAN) used 3.7 vCPU-minutes.", "Of these, the runs added for the analysis of the band edges (methods run: r²SCAN) used 3.5 vCPU-minutes.", "A calculation may also rest on runs that weren't added for it."]}}